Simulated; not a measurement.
{"formula": "K3TeS2", "space_group": "P-62m", "property": "relaxed structure and formation energy", "method": {"name": "r²SCAN+rVV10", "program": "dft", "known_error": "On compounds with a large volume per atom in our tests, it missed measured formation enthalpies by 0.06 eV per atom and volumes by 1.7% on average. Its competing phases and elements may have used any of our builds. Put on one zero, their energies agreed within 0.13 meV per atom in nine of ten, but about one magnetic run in fifty ended in another state."}, "notes": ["A learned potential took the relaxation's first steps, and DFT finished it. No distortion of lower symmetry was looked for, except any that an order of spins or orbitals brings, so the crystal may be unstable against one.", "The values with spin–orbit coupling rest on a further run, with no atom moved. All the others leave it out.", "The hull is built from a list of measured and predicted phases of these elements, in the same method. Most of those were relaxed by a learned potential and then loosely by DFT, which in a few left the potential's cell as it was.", "A label such as K1 counts that element's sites, in the structure's order.", "The formation energy is relative to bcc K, trigonal Te and orthorhombic S₈.", "Our list of phases has no other structure of this formula, so none was compared.", "Without spin–orbit coupling, a narrow gap in r²SCAN+rVV10 of a compound of Sb, Te, Hg or Tl can be too wide as well as too narrow.", "With spin–orbit coupling a gap in r²SCAN+rVV10 is usually too narrow, so it needn't be nearer the real one than the gap without."], "caution": "Some of these results are doubtful; see the notes after them.", "structure": {"cell": {"a": 8.802, "c": 6.115}, "sites": [["K", "3f", 0.34, 0, 0], ["K", "3g", 0.6248, 0, 0.5], ["Te", "2e", 0, 0, 0.2739], ["S", "4h", "1/3", "2/3", 0.1759]], "relaxed_in": "r²SCAN+rVV10", "before_relaxation": {"source": "a calculated one from the Open Quantum Materials Database", "space_group": "P-62m", "cell": {"a": 8.922, "c": 6.153}, "sites": [["K", "3f", 0.3402, 0, 0], ["K", "3g", 0.6269, 0, 0.5], ["Te", "2e", 0, 0, 0.2718], ["S", "4h", "1/3", "2/3", 0.175]]}}, "values": {"formation_energy_eV_per_atom": -1.047, "energy_above_hull_meV_per_atom": 42, "cohesive_energy_eV_per_atom": 2.95, "band_gap_eV": 0.62, "gap_is_direct": false, "least_direct_gap_eV": 1.23, "density_g_per_cm3": 2.5, "volume_Å3_per_atom": 34.19, "magnetic_order": "none", "formation_energy_with_spin_orbit_eV_per_atom": -1.045, "band_gap_with_spin_orbit_eV": 0.44, "least_direct_gap_with_spin_orbit_eV": 1.25, "dimensions_of_bonding": 3, "is_polar": false, "nearest_neighbours_Å": {"S–S": 2.15, "Te–Te": 2.77, "K–S": 3.1}, "neighbours": {"K1": "4 S at 3.10 Å and 2 Te at 3.43 Å", "K2": "4 S at 3.40 Å and 2 Te at 3.58 Å", "Te": "1 Te at 2.77 Å and 6 K (3 at 3.43 and 3 at 3.58 Å)", "S": "1 S at 2.15 Å and 6 K (3 at 3.10 and 3 at 3.40 Å)"}, "shortest_distances_of_other_pairs_Å": {"K–K": 3.95}, "lowest_mixture_of_other_formulas": [{"formula": "K2S2", "space_group": "P-62m", "share_of_atoms": 0.4, "formation_energy_eV_per_atom": -1.119, "structure_is_from": "the Materials Project"}, {"formula": "K2TeS2", "space_group": "Cmc2_1", "share_of_atoms": 0.333, "formation_energy_eV_per_atom": -0.984, "structure_is_by_analogy": true}, {"formula": "K5Te3", "space_group": "I4/m", "share_of_atoms": 0.267, "formation_energy_eV_per_atom": -1.177, "structure_is_from": "the Materials Project"}], "energy_above_that_mixture_meV_per_atom": 42}, "notes_on_the_results": {"notes": ["With a gap as narrow as this crystal's, r²SCAN+rVV10 can put the wrong valley lowest, as it does in Ge.", "The relaxed crystal is itself among the listed phases, one from OQMD.", "No moments survive from a start with parallel spins.", "The band gap is indirect, from Γ to A. The least direct gap lies at A."]}, "run_times": {"relaxation_and_ground_state": ["The learned potential PET-MAD, first guess at the structure, which DFT may not use (12 atoms): 11 s on 4 vCPUs (Intel Xeon).", "r²SCAN+rVV10 single point, 3 runs (12 atoms): from 12 s (36 k-points) to 19 s (36 k-points, spin-polarised) on 4 vCPUs, summing to 44 s.", "r²SCAN+rVV10 relaxation, 2 runs (12 atoms): 21 s (80 k-points, 7 steps) and 42 s (150 k-points, 6 steps) on 4 vCPUs (Intel Xeon).", "r²SCAN+rVV10 single point with band energies (12 atoms, 80 k-points, bands at 47 k-points): 14 s on 16 vCPUs (Intel Xeon).", "r²SCAN+rVV10 single point with band energies, 2 runs (12 atoms, 80 k-points): 10 s (bands at 12 k-points) and 18 s (bands at 6 k-points) on 4 vCPUs.", "r²SCAN+rVV10+SOC single point with band energies (12 atoms, 36 k-points, bands at 8 k-points): 4 s on one H100 GPU.", "r²SCAN+rVV10+SOC single point with band energies (12 atoms, 36 k-points, with a search for the band edges over many further k-points): 27 s on 16 vCPUs (Intel Xeon).", "Together these used 21 vCPU-minutes and 4 s of an H100."]}}